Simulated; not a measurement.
{"formula": "Pt3Au2Ga8", "space_group": "Cmmm", "property": "electric field gradients and quadrupole couplings", "method": {"name": "r²SCAN", "program": "dft", "known_error": "These runs use's own PAW data, which differ from the ground state's."}, "notes": ["The gradients are for atoms at rest. Vzz is the tensor's principal value of largest size. A coupling is the size of eQVzz/h, for the isotope's tabulated quadrupole moment Q (Stone, IAEA, INDC(NDS)-0833, 2021). A site's number counts its element's sites in the structure's order.", "Spin–orbit coupling is left out, which can move the gradients at and beside Pt and Au. In our tests it moved some heavy elements' by next to nothing, and Bi's in Bi₂Se₃ by over half."], "values": {"sites": {"Pt1": {"Vzz_1e21_V_per_m2": -5.95, "asymmetry": 0.37}, "Pt2": {"Vzz_1e21_V_per_m2": -4.9, "asymmetry": 0.38}, "Au": {"Vzz_1e21_V_per_m2": 7.96, "asymmetry": 0.13, "Vzz_axis": "along b", "isotope": "197Au", "quadrupole_coupling_size_MHz": 105, "highest_NQR_line_MHz": 52.8}, "Ga1": {"Vzz_1e21_V_per_m2": 4.59, "asymmetry": 0.11, "isotope": "69Ga", "quadrupole_coupling_size_MHz": 19.0, "highest_NQR_line_MHz": 9.51}, "Ga2": {"Vzz_1e21_V_per_m2": -4.66, "asymmetry": 0.62, "isotope": "69Ga", "quadrupole_coupling_size_MHz": 19.3, "highest_NQR_line_MHz": 10.2}, "Ga3": {"Vzz_1e21_V_per_m2": 5.12, "asymmetry": 0.8, "isotope": "69Ga", "quadrupole_coupling_size_MHz": 21.2, "highest_NQR_line_MHz": 11.7}}}, "structure": {"cell": {"a": 8.566, "b": 12.447, "c": 4.245}, "sites": [["Pt", "2a", 0, 0, 0], ["Pt", "4h", 0.248, 0, 0.5], ["Au", "4i", 0, 0.2572, 0], ["Ga", "4j", 0, 0.1312, 0.5], ["Ga", "4j", 0, 0.3851, 0.5], ["Ga", "8p", 0.2443, 0.3761, 0]], "relaxed_in": "r²SCAN", "starting_structure": "a calculated one from the Alexandria database"}, "ground_state": {"method": "r²SCAN", "program": "dft", "energy_above_hull_meV_per_atom": 105, "magnetic_order": "none"}, "notes_on_the_results": {"notes": ["By Löwdin's projections in the DFT code, Au's d orbitals hold 9.52 electrons, and dxy + dx²−y² − (dxz + dyz)/2 − dz² is +0.01, with z along the axis of Vzz. These counts move charge from anions to cations, so they compare only between sites with like neighbours, and to about 0.03 electron. A positive imbalance makes Vzz more positive, but uneven p orbitals, which aren't counted, often outweigh it.", "The gradient at Pt1 and Pt2 is what is left of large parts that cancel.", "The gradient at Au is less sure than the known error says. Those of linear gold(I) were 11 to 38% too small, and those of square-planar gold(III) up to 1.9 mm/s off, most of all where the measured one is near zero.", "At Pt1, Pt2, Ga1, Ga2 and Ga3, a coarser mesh of k-points may change the gradient by up to a quarter, or by 0.04 × 10²¹ V/m² where it is small.", "We haven't compared a gradient at Pt1 and Pt2 with measurement, so the known error doesn't cover it.", "The remaining notes are on the crystal's structure and ground state.", "The crystal's relaxation began in space group P2/m with 13 atoms in the primitive cell, and ended within 0.03 Å of the higher symmetry of space group Cmmm."]}, "run_times": {"this_property": ["r²SCAN single point with electric field gradients (13 atoms, 864 k-points): 15 s on 16 vCPUs (AMD EPYC).", "r²SCAN single point with electric field gradients on a coarser k-mesh as a check (13 atoms, 384 k-points): 81 s on 4 vCPUs (Intel Xeon).", "r²SCAN single point (13 atoms, 384 k-points): 51 s on 16 vCPUs (Intel Xeon).", "Together these used 23 vCPU-minutes."]}}